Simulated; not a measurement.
{"material": "ZrO2 with Ca on 3.12% of the cation sites and compensating vacancies on 1.56% of the O sites, as a (001) film at +3% biaxial strain", "series": ["Fluorite oxides with 1 Ca on cation sites and 1 anion vacancy, in a cell of 32 formula units, as a (001) film at +3% strain: the host changes", "ZrO2 with 1 X on cation sites and 1 anion vacancy, in a cell of 32 formula units, as a (001) film at +3% strain: the element X changes", "ZrO2 with 1 Ca on cation sites and 1 anion vacancy, in a cell of 32 formula units, as a (001) film: the strain changes"], "method": "Plane-wave PAW DFT in our DFT code, with static nuclei, in a neutral periodic cell of 32 formula units, Zr31CaO63. Structures were searched with the learned potential PET-MAD, which also proposed the steps, and relaxed on r²SCAN+rVV10's forces at the k-point (¼, ¼, ¼). Values in r²SCAN, PBEsol and LDA are each relaxed again in that functional, on its own lattice, and HSE06's are single points on the r²SCAN+rVV10 structures. Energies, gaps and charges are taken on four k-points that include Γ, after a search for lower electronic states, which also tries spin in the main method, and in the others if the gap is narrow. A gap is between the last filled and the first empty level there, a defect's included. The smooth cutoff is centred at 570 eV, or 510 eV in HSE06. The film is a bulk cell with no surfaces, whose plane is held at this strain from the same composition's stress-free polar phase (positive is tensile). It can stretch and shear out of that plane. The polar phase's long axis is a, its polar and spacer layers alternate along b, and its polar axis is c. Space groups are those of the pure oxides. The starting state was tested for a plateau by relaxing its atoms further, towards 0.001 eV/Å, and then its cell if they moved, and any fall of over 0.5 meV per formula unit was kept. The reversed states and any minimum on a route weren't tested so. The cations are in one fixed quasi-random arrangement. Coordinations are Hoppe's effective ones, with their weighted bond lengths. The dopants' and vacancies' sites aren't searched again in the reversed state, so it can differ in energy. Uniform reversal is a climbing elastic band on which the rows of anions along c are held in step, as is the ions' net shift along a and b. The atoms are otherwise free. A barrier is its top over the starting state. That top wasn't tested for a second unstable direction, so a lower way may lie beside it. The polarisation is half the charge that a reversal moves along c, by Berry phases. Those phases, and the images' and the reversed state's energies, are at (¼, ¼, ¼). The steepest slope is the field along c at which the band's own path would run downhill throughout. Nothing is relaxed in a field, so it only estimates the intrinsic coercive field. Real films switch by nuclei and moving walls, at lower fields. The free path holds no atoms, and its barrier depends on the cell's size. It was searched with PET-MAD, on which its way between the saddles rests. The other methods have only the saddle that is highest in the main one.", "known_errors": ["The checks against measurements give mean differences, for r²SCAN+rVV10 unless another method is named. Our marks were set beforehand. A value's is in brackets, and changes between compositions or stresses have to be within 50% of their size, with 80% going the right way.", "The polarisation by the tetragonal route, against spontaneous ones inferred from Y-doped HfO2 films: 12% off on 3 values (mark 20%). This met our marks.", "That polarisation, against √3 times the remanent one of (111) HfO2 films with Ce, Y or Zr: 2.1 times as large on 5 values (mark 20%); the changes are 46% off; 2 of 2 go the right way. This missed our marks. A remanent value counts only the part of a film that is polar and switches.", "The steepest slope of a uniform reversal's energy against its polarisation, on the route where it's least, against the coercive fields along c of (111) HfO2 films with Ce, Y or Zr: 7.7 times as large on 5 values (mark 50%). This missed our marks. Films switch by nuclei and moving walls.", "Barriers have no measured values. Other dopants weren't checked, nor the effects of vacancies or strain.", "VASP's r²SCAN+rVV10 differs by 4% on 22 barriers (of 74 meV per formula unit on average).", "In undoped crystals, on 24 barriers (of 106 meV per formula unit on average), the differences from the RPA are 5% for r²SCAN+rVV10, 7% for r²SCAN, 5% for PBEsol, 9% for LDA and 12% for HSE06.", "The free path is searched twice, the second time harder, and the lower sound one is kept. ", "Our DFT code warns that the Berry phases' mesh is coarse, but 2×2×4 k-points changed 15 polarisations by 0.3% at most.", "Another quasi-random arrangement of the dopants changed 48 uniform barriers by 11% on average, and 37 meV per formula unit at most."], "doubts": ["Some of these results are doubtful; see the notes after them."], "starting_state": {"r²SCAN+rVV10": {"a_b_c_A": [5.431, 5.217, 5.019], "angles_deg": [90.0, 89.7, 90.0], "volume_per_cation_site_A3": 35.55, "by_element": {"Ca": {"coordination": 5.9, "bond_A": 2.335, "bader_charge_e": 1.59}, "Zr": {"coordination": 6.3, "bond_A": 2.152, "bader_charge_e": 2.69}, "O": {"coordination": 3.2, "bond_A": 2.156, "bader_charge_e": -1.35}}, "mean_anion_shifts_from_fluorite_A": {"tetragonal_along_a": 0.391, "polar_along_c": 0.23, "antipolar_along_c": 0.246}, "mean_stress_in_the_plane_GPa": 10.5}, "gap_eV": {"r²SCAN+rVV10": 3.85, "HSE06": 4.99}}, "uniform_reversal": {"by the tetragonal structure": {"motion": "The threefold oxygens go back through their fluorite sites, and the same layers end polar.", "barrier_meV_per_formula_unit": null, "polarisation_uC_per_cm2": {"r²SCAN+rVV10": 36.2, "PBEsol": 37.4, "LDA": 42.1}, "reversed_state's_energy_meV_per_formula_unit": {"r²SCAN+rVV10": 8.5, "PBEsol": 7.6, "LDA": 8.3}, "no_field": "The r²SCAN+rVV10 band left this route.", "r²SCAN+rVV10": {"tetragonal_minimum": "none, so the band may pass by other structures", "note": "A structure on the way lies below both polar states, so they're only metastable against it.", "anions'_mean_travel_against_the_cations_A": 0.445, "effective_charge_of_an_anion_over_that_travel_e": -1.83, "images": {"charge_switched_uC_per_cm2": [0.0, 4.1, 8.2, 12.3, 16.8, 21.5, 26.3, 31.0, 35.1, 37.8, 39.0, 38.8, 38.7, 38.7, 39.2, 39.7, 40.0, 39.9, 38.9, 43.9, 49.5, 55.8, 60.6, 64.9, 68.9, 72.3], "energy_meV_per_formula_unit": [0.0, 1.9, 3.0, -0.7, -7.0, -16.2, -28.5, -43.4, -61.2, -76.3, -72.3, -62.7, -39.7, -10.5, 14.0, 19.8, 14.4, -3.1, -30.5, -26.9, -9.7, 2.6, 8.0, 9.8, 9.5, 8.5], "largest_force_left_eV_per_A": 0.07}}, "top": {"r²SCAN+rVV10": {"a_b_c_A": [5.431, 5.217, 5.069], "angles_deg": [90.5, 84.3, 90.0], "volume_per_cation_site_A3": 35.73, "by_element": {"Ca": {"coordination": 6.1, "bond_A": 2.329, "bader_charge_e": 1.59}, "Zr": {"coordination": 5.7, "bond_A": 2.12, "bader_charge_e": 2.68}, "O": {"coordination": 2.9, "bond_A": 2.125, "bader_charge_e": -1.34}}, "mean_anion_shifts_from_fluorite_A": {"tetragonal_along_a": 0.367, "polar_along_c": -0.013, "antipolar_along_c": -0.008}, "mean_stress_in_the_plane_GPa": 6.9}, "gap_eV": {"r²SCAN+rVV10": 4.27, "HSE06": 5.42}}}, "with the layers changing roles": {"motion": "The spacer layers turn polar as the polar ones turn into spacers. Halfway is the Pbcn structure, or the tetragonal one where the antipolar shift vanishes.", "barrier_meV_per_formula_unit": {"r²SCAN+rVV10": 7.8}, "HSE06_along_the_band": {"about": "The r²SCAN+rVV10 top is image 11, where the start is 0. HSE06 was run on each inner image whose r²SCAN+rVV10 energy over the start is positive and exceeds 80% of HSE06's at that top, and its highest counts as its top. Its own path wasn't relaxed.", "energy_by_image_meV_per_formula_unit": {"1": -3.0, "10": -14.0, "11": 0.2, "the band's end": 4.5}}, "polarisation_uC_per_cm2": {"r²SCAN+rVV10": 36.4, "LDA": 42.5}, "steepest_slope_as_a_field_there_and_back_MV_per_cm": {"r²SCAN+rVV10": [25.6, 26.5]}, "reversed_state's_energy_meV_per_formula_unit": {"r²SCAN+rVV10": 7.2, "LDA": 10.1}, "no_field": "In LDA the band takes another way, or is too irregular for one.", "antipolar_shift_near_halfway_A": {"r²SCAN+rVV10": 0.26, "LDA": 0.27}, "r²SCAN+rVV10": {"note": "A structure on the way lies below both polar states, so they're only metastable against it.", "anions'_mean_travel_against_the_cations_A": 0.447, "effective_charge_of_an_anion_over_that_travel_e": -1.83, "images": {"charge_switched_uC_per_cm2": [0.0, 6.9, 14.0, 22.0, 29.2, 34.4, 37.1, 41.4, 45.6, 52.0, 60.4, 68.9, 72.8], "energy_meV_per_formula_unit": [0.0, 3.4, -0.7, -14.4, -35.0, -56.2, -72.6, -67.1, -44.2, -16.1, 2.1, 7.7, 7.2], "largest_force_left_eV_per_A": 0.05}}, "top": {"r²SCAN+rVV10": {"a_b_c_A": [5.431, 5.217, 5.036], "angles_deg": [90.3, 88.0, 90.0], "volume_per_cation_site_A3": 35.65, "by_element": {"Ca": {"coordination": 5.8, "bond_A": 2.319, "bader_charge_e": 1.59}, "Zr": {"coordination": 6.2, "bond_A": 2.14, "bader_charge_e": 2.69}, "O": {"coordination": 3.2, "bond_A": 2.146, "bader_charge_e": -1.35}}, "mean_anion_shifts_from_fluorite_A": {"tetragonal_along_a": 0.404, "polar_along_c": -0.194, "antipolar_along_c": 0.256}, "mean_stress_in_the_plane_GPa": 8.5}, "gap_eV": {"r²SCAN+rVV10": 3.91, "HSE06": 5.05}}}, "across the cation planes": {"motion": "The threefold oxygens go on through a plane of cations, by the Pbcm structure. That moves charge the opposite way to the other two routes.", "barrier_meV_per_formula_unit": {"r²SCAN+rVV10": 143.4, "PBEsol": 144.5, "LDA": 126.8, "HSE06": 188.6}, "polarisation_uC_per_cm2": {"r²SCAN+rVV10": 71.4, "PBEsol": 71.0, "LDA": 67.8}, "steepest_slope_as_a_field_there_and_back_MV_per_cm": {"r²SCAN+rVV10": [14.0, 14.0], "PBEsol": [14.5, 14.4], "LDA": [13.6, 13.6]}, "reversed_state's_energy_meV_per_formula_unit": {"r²SCAN+rVV10": 0.0, "PBEsol": 0.0, "LDA": 0.0}, "r²SCAN+rVV10": {"anions'_mean_travel_against_the_cations_A": 0.774, "effective_charge_of_an_anion_over_that_travel_e": -2.08, "images": {"charge_switched_uC_per_cm2": [0.0, 9.0, 20.2, 34.7, 52.1, 71.4, 90.8, 108.3, 122.9, 134.0, 142.9], "energy_meV_per_formula_unit": [0.0, 8.1, 35.7, 80.6, 124.3, 143.2, 124.1, 80.1, 35.1, 7.9, 0.0], "largest_force_left_eV_per_A": 0.05}}, "top": {"r²SCAN+rVV10": {"a_b_c_A": [5.431, 5.217, 4.834], "volume_per_cation_site_A3": 34.24, "by_element": {"Ca": {"coordination": 5.7, "bond_A": 2.332, "bader_charge_e": 1.59}, "Zr": {"coordination": 6.4, "bond_A": 2.169, "bader_charge_e": 2.67}, "O": {"coordination": 3.2, "bond_A": 2.161, "bader_charge_e": -1.34}}, "mean_anion_shifts_from_fluorite_A": {"tetragonal_along_a": 0.359, "polar_along_c": 0.595, "antipolar_along_c": 0.594}, "mean_stress_in_the_plane_GPa": 12.9}, "gap_eV": {"r²SCAN+rVV10": 3.2, "HSE06": 4.32}}}}, "easiest_uniform_route": {"r²SCAN+rVV10": "with the layers changing roles"}, "lowest_free_path_found": {"search": "PET-MAD relaxed 14 paths, towards 3 reversed states. The one that was kept, by its r²SCAN+rVV10 top, began as the route with the layers changing roles, taken as a moving front. It has 1 high summit in PET-MAD, of which r²SCAN+rVV10 refined 1.", "barrier_meV_per_formula_unit": {"r²SCAN+rVV10": 7.6, "PBEsol": 7.2, "LDA": 13.1}, "note": "Its rows of oxygen are in step at its top, as at a saddle of uniform reversal, though a single atom can lead the motion there.", "PET-MAD": {"deepest_well_on_the_way_under_both_polar_states_meV_per_formula_unit": 87}, "r²SCAN+rVV10": {"barrier_eV_per_cell": 0.24, "rows_of_oxygen_at_the_top": {"under a fifth of the way": 0, "on their way": 0, "over four fifths of the way": 16}}, "top": {"r²SCAN+rVV10": {"a_b_c_A": [5.431, 5.217, 5.033], "angles_deg": [90.3, 88.2, 90.0], "volume_per_cation_site_A3": 35.63, "by_element": {"Ca": {"coordination": 5.8, "bond_A": 2.32, "bader_charge_e": 1.59}, "Zr": {"coordination": 6.2, "bond_A": 2.141, "bader_charge_e": 2.69}, "O": {"coordination": 3.2, "bond_A": 2.147, "bader_charge_e": -1.35}}, "mean_anion_shifts_from_fluorite_A": {"tetragonal_along_a": 0.402, "polar_along_c": -0.198, "antipolar_along_c": 0.254}, "mean_stress_in_the_plane_GPa": 8.7}, "gap_eV": {"r²SCAN+rVV10": 3.9, "HSE06": 5.04}}}, "changes": {"from": "ZrO2 with Ca on 3.12% of the cation sites and compensating vacancies on 1.56% of the O sites, as a (001) film at 0% biaxial strain", "the barrier to uniform reversal with the layers changing roles, in meV per formula unit": "Not compared, as the two cases' bands pass by different structures halfway.", "the barrier to uniform reversal across the cation planes, in meV per formula unit": {"r²SCAN+rVV10": 9.4, "PBEsol": 6.2, "LDA": -9.2, "HSE06": 22.9, "methods_agree_on_the_sign": "no among these, but the polar phase isn't kept in r²SCAN"}, "the barrier on the lowest free path found, in meV per formula unit": {"r²SCAN+rVV10": -20.4, "PBEsol": -21.0, "LDA": -10.1, "methods_agree_on_the_sign": "yes among these, but the polar phase isn't kept in r²SCAN", "note": "The two paths lead to different reversed states, by different routes, which the methods can rank differently. The two paths differ in kind, as only one has its rows in step at its top."}, "the polarisation that reverses by the tetragonal structure, in μC/cm²": {"r²SCAN+rVV10": -12.4, "PBEsol": -12.0, "LDA": -8.9, "methods_agree_on_the_sign": "yes among these, but the polar phase isn't kept in r²SCAN"}, "the polarisation that reverses across the cation planes, in μC/cm²": {"r²SCAN+rVV10": 6.1, "PBEsol": 5.8, "LDA": 2.4, "methods_agree_on_the_sign": "yes among these, but the polar phase isn't kept in r²SCAN"}}, "r²SCAN+rVV10_structure_at_the_top_with_the_layers_changing_roles": {"cell_A": [[10.862, 0.0, 0.0], [0.0, 10.433, 0.0], [0.352, -0.058, 10.066]], "fractional_positions": {"Ca": "0.0173 0.9945 0.0291", "Zr": "0.0146 0.9979 0.5328; 0.9822 0.2456 0.2685; 0.9830 0.2602 0.7819; 0.0110 0.4912 0.0386; 0.0194 0.4852 0.5225; 0.9861 0.7607 0.2791; 0.0071 0.7273 0.7494; 0.2330 0.9934 0.2765; 0.2275 0.0050 0.7720; 0.2624 0.2564 0.0339; 0.2701 0.2611 0.5245; 0.2367 0.5066 0.2677; 0.2334 0.4905 0.7858; 0.2654 0.7634 0.0278; 0.2620 0.7653 0.5318; 0.5225 0.9902 0.0275; 0.5112 0.9913 0.5333; 0.4860 0.2429 0.2700; 0.4825 0.2567 0.7782; 0.5108 0.4896 0.0346; 0.5158 0.4877 0.5287; 0.4816 0.7543 0.2800; 0.4829 0.7419 0.7678; 0.7332 0.9951 0.2795; 0.7340 0.0141 0.7666; 0.7617 0.2641 0.0367; 0.7679 0.2642 0.5297; 0.7348 0.5051 0.2807; 0.7368 0.5016 0.7841; 0.7600 0.7505 0.0375; 0.7626 0.7641 0.5382", "O": "0.1777 0.1063 0.1182; 0.0648 0.0961 0.3584; 0.1808 0.0976 0.5950; 0.0674 0.0994 0.8362; 0.1064 0.3662 0.1629; 0.1632 0.3825 0.4119; 0.1093 0.3627 0.6564; 0.1403 0.3580 0.9101; 0.1761 0.5964 0.1013; 0.0668 0.6013 0.3570; 0.1600 0.6167 0.6304; 0.0690 0.5875 0.8651; 0.1198 0.8492 0.1602; 0.1419 0.8665 0.4080; 0.1105 0.8668 0.6512; 0.1540 0.8607 0.8970; 0.4284 0.1519 0.0999; 0.3185 0.1534 0.3539; 0.4269 0.1544 0.6101; 0.3170 0.1544 0.8589; 0.3579 0.3861 0.1571; 0.4120 0.3739 0.4081; 0.3577 0.3930 0.6544; 0.3920 0.3899 0.9052; 0.4198 0.6463 0.1184; 0.3144 0.6562 0.3635; 0.4202 0.6501 0.6029; 0.3207 0.6476 0.8578; 0.3612 0.8928 0.1541; 0.3922 0.8871 0.4077; 0.3583 0.8896 0.6581; 0.4181 0.8697 0.9103; 0.6722 0.1033 0.1169; 0.5647 0.0910 0.3584; 0.6734 0.1019 0.5986; 0.5671 0.1003 0.8543; 0.6065 0.3634 0.1591; 0.6583 0.3760 0.4122; 0.6093 0.3646 0.6592; 0.6428 0.3708 0.9081; 0.6709 0.5969 0.1120; 0.5652 0.5991 0.3609; 0.6715 0.6074 0.6197; 0.5758 0.6070 0.8707; 0.6059 0.8568 0.1564; 0.6437 0.8643 0.4112; 0.6087 0.8667 0.6636; 0.6882 0.8932 0.9197; 0.9174 0.1689 0.1057; 0.8148 0.1526 0.3589; 0.9214 0.1542 0.6124; 0.8172 0.1595 0.8617; 0.8550 0.3979 0.1602; 0.9067 0.3772 0.4087; 0.8584 0.3953 0.6575; 0.8896 0.3943 0.9095; 0.9235 0.6530 0.1131; 0.8140 0.6591 0.3634; 0.9229 0.6479 0.5973; 0.8306 0.6677 0.8587; 0.8534 0.8840 0.1536; 0.8924 0.8895 0.4147; 0.8660 0.8858 0.6798"}}, "notes_on_the_results": {"doubts": ["In r²SCAN, the polar phase relaxed to a structure nearer to the monoclinic phase. It ended 0.09 Å rms from the pure monoclinic phase, with 0 atoms over 0.7 Å from its sites, and 12% of the way to the tetragonal phase.", "In r²SCAN+rVV10 the band by the tetragonal structure falls into another phase, and has its top between two forms of that, so its top (19.8 meV per formula unit) isn't counted as this route's barrier, and nor are the other methods'.", "In PBEsol, the reversed state of the route with the layers changing roles relaxed to a structure nearer to the monoclinic phase. It ended 0.09 Å rms from the pure monoclinic phase, with 0 atoms over 0.7 Å from its sites, and 9% of the way to the tetragonal phase.", "In r²SCAN+rVV10 the band with the layers changing roles passes through a structure 73 meV per formula unit below both polar states. The barrier that is given counts from the start, and the climb out of that structure is larger.", "On the route with the layers changing roles none of HSE06's inner points lies above the end, so it's given no barrier.", "In LDA the band with the layers changing roles settled on another way than in r²SCAN+rVV10, so its top (13.7 meV per formula unit) isn't counted as this route's barrier.", "In PET-MAD the free path passes through a structure 87 meV per formula unit below both polar states. The barrier that is given counts from the start, and the climb out of that structure is larger.", "The structure found as the free path's top lies no higher than an end of its path in HSE06 (1.0 meV per formula unit), so it's no top there, and isn't given as a barrier."]}, "run_times": ["tighter r²SCAN+rVV10 relaxations of the phases in our DFT code, 5 runs (95 atoms): 48 to 126 s each on 8 vCPUs (AMD EPYC, Intel Xeon).", "one route's r²SCAN+rVV10 relaxations and elastic bands in our DFT code, with starts and steps from PET-MAD, 3 runs (95 atoms): 483 to 1,752 s each on 8 vCPUs (AMD EPYC, Intel Xeon).", "a search for paths with PET-MAD, and its r²SCAN+rVV10 saddles in our DFT code, 2 runs (95 atoms): 1,079 to 1,534 s each on 16 vCPUs (AMD EPYC, Intel Xeon).", "r²SCAN+rVV10 single points in our DFT code, with a search for lower electronic states and Bader charges (95 atoms): 3,502 s on 8 vCPUs (Intel Xeon).", "the phases, bands and saddle relaxed again in r²SCAN, in our DFT code, with steps from PET-MAD (95 atoms): 475 s on 8 vCPUs (Intel Xeon).", "tighter r²SCAN relaxations of the phases in our DFT code (95 atoms): 125 s on 8 vCPUs (AMD EPYC).", "r²SCAN single points in our DFT code, with a search for lower electronic states (95 atoms): 347 s on 8 vCPUs (Intel Xeon).", "the phases, bands and saddle relaxed again in PBEsol, in our DFT code, with steps from PET-MAD (95 atoms): 1,898 s on 8 vCPUs (Intel Xeon).", "tighter PBEsol relaxations of the phases in our DFT code (95 atoms): 177 s on 8 vCPUs (Intel Xeon).", "PBEsol single points in our DFT code, with a search for lower electronic states (95 atoms): 110 s on 8 vCPUs (AMD EPYC).", "the phases, bands and saddle relaxed again in LDA, in our DFT code, with steps from PET-MAD (95 atoms): 3,885 s on 8 vCPUs (Intel Xeon).", "tighter LDA relaxations of the phases in our DFT code (95 atoms): 109 s on 8 vCPUs (AMD EPYC).", "LDA single points in our DFT code, with a search for lower electronic states (95 atoms): 189 s on 8 vCPUs (Intel Xeon).", "HSE06 single points in our DFT code, with a search for lower electronic states (95 atoms): 1,839 s on 16 vCPUs (AMD EPYC).", "r²SCAN+rVV10 single points in our DFT code, with a search for lower electronic states and Berry phases (95 atoms): 1,236 s on 16 vCPUs (AMD EPYC).", "PBEsol single points in our DFT code, with a search for lower electronic states and Berry phases (95 atoms): 488 s on 8 vCPUs (Intel Xeon).", "LDA single points in our DFT code, with a search for lower electronic states and Berry phases (95 atoms): 733 s on 8 vCPUs (Intel Xeon).", "HSE06 single points in our DFT code, with a search for lower electronic states, 2 runs (95 atoms): 13 to 30 s each on one H100."]}